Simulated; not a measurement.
{"series": "The intrinsic stacking fault on (1 1 1) in zinc-blende BAs, by normal strain", "what_changes": "the normal strain", "about": "These values are gathered from the members' own records, and the series may have further members that aren't given here. A pair of members is compared in the methods that have both. The methods disagree on it if two put it in opposite orders, each by more than any stated margin, and it's otherwise too close to tell if one is within that margin. Signs are counted likewise. A percentage is null where the mean size is within the margin. Agreement between methods doesn't show that they're right.", "quantities": [{"quantity": "the fault's energy, in mJ/m²", "methods_and_checks": [{"for": ["−3% of normal strain", "+3% of normal strain"], "about": "r²SCAN relaxed a member in the DFT code, with plane waves and PAW, and any other functional is a single point on that structure, scaled to its own volume but for HSE06 and TASK. The strain lies along the normal, with the plane's lattice held. Every functional's energy is at r²SCAN's constant normal stress, and counts the work done against that, which is most of the strain's effect, so their agreement on it says little. Against measured intrinsic, I2 and single Shockley faults in 20 semiconductors, the median error was 10% (6 mJ/m²) in r²SCAN, 11% in HSE06, 18% in PBEsol and 29% in LDA. r²SCAN missed by a factor of 1.7 to 4.6 in ZnO, where it was low, and in GaN, InN, BeO, ZnS and ZnSe, where it was high. Other stackings' energies weren't checked. The effect of strain or of carriers hasn't been checked against measurements."}, {"for": ["none"], "about": "r²SCAN relaxed a member in the DFT code, with plane waves and PAW, and any other functional is a single point on that structure, scaled to its own volume but for HSE06 and TASK. Against measured intrinsic, I2 and single Shockley faults in 20 semiconductors, the median error was 10% (6 mJ/m²) in r²SCAN, 11% in HSE06, 18% in PBEsol and 29% in LDA. r²SCAN missed by a factor of 1.7 to 4.6 in ZnO, where it was low, and in GaN, InN, BeO, ZnS and ZnSe, where it was high. Other stackings' energies weren't checked."}], "members": [{"member": "−3% of normal strain", "r2SCAN": 119.0, "HSE06": 111.0, "PBEsol": 86.2, "LDA": 87.4}, {"member": "none", "r2SCAN": 58.8, "HSE06": 54.0, "PBEsol": 30.5, "LDA": 30.4}, {"member": "+3% of normal strain", "r2SCAN": 20.0, "HSE06": 17.8, "PBEsol": -3.4, "LDA": -4.9}], "agreement": {"margin": 2.0, "all methods": {"on_each_member's_sign": {"agree": 2, "disagree": 1}, "on_each_pair's_order": {"agree": 3, "disagree": 0}}, "HSE06 against r2SCAN": {"on_each_member's_sign": {"agree": 3, "disagree": 0}, "on_each_pair's_order": {"agree": 3, "disagree": 0}, "mean_difference": -5.0, "mean_absolute_difference_as_percent_of_the_mean_size": 7.6, "mean_absolute_difference_in_changes_between_members_as_percent_of_their_mean_size": 5.9}, "PBEsol against r2SCAN": {"on_each_member's_sign": {"agree": 2, "disagree": 1}, "on_each_pair's_order": {"agree": 3, "disagree": 0}, "mean_difference": -28.2, "mean_absolute_difference_as_percent_of_the_mean_size": 42.7, "mean_absolute_difference_in_changes_between_members_as_percent_of_their_mean_size": 9.5}, "LDA against r2SCAN": {"on_each_member's_sign": {"agree": 2, "disagree": 1}, "on_each_pair's_order": {"agree": 3, "disagree": 0}, "mean_difference": -28.3, "mean_absolute_difference_as_percent_of_the_mean_size": 42.9, "mean_absolute_difference_in_changes_between_members_as_percent_of_their_mean_size": 6.8}}}, {"quantity": "the narrowing of the gap in the repeated cell, in eV", "methods_and_checks": [{"for": ["−3% of normal strain", "+3% of normal strain"], "about": "Repeating the fault confines an edge that it doesn't bind, which lessens a narrowing or makes it negative. A lone fault has no such part. r²SCAN relaxed a member in the DFT code, with plane waves and PAW, and any other functional is a single point on that structure, scaled to its own volume but for HSE06 and TASK. Against 12 measured falls of an exciton's energy at stacking faults, HSE06's narrowing had a median error of 23% (0.03 eV). It was within 15% for six of seven faults in 4H-SiC and 78% too large for the (4,1) fault, and 31 to 52% too small in GaN, ZnO and GaAs. Other boundaries' levels weren't checked. Cells half as long again moved five narrowings by 0.02 eV (14%) on average, and more than doubled 3C-SiC's, which is polar. The effect of strain or of carriers hasn't been checked against measurements."}, {"for": ["none"], "about": "Repeating the fault confines an edge that it doesn't bind, which lessens a narrowing or makes it negative. A lone fault has no such part. r²SCAN relaxed a member in the DFT code, with plane waves and PAW, and any other functional is a single point on that structure, scaled to its own volume but for HSE06 and TASK. Against 12 measured falls of an exciton's energy at stacking faults, HSE06's narrowing had a median error of 23% (0.03 eV). It was within 15% for six of seven faults in 4H-SiC and 78% too large for the (4,1) fault, and 31 to 52% too small in GaN, ZnO and GaAs. Other boundaries' levels weren't checked. Cells half as long again moved five narrowings by 0.02 eV (14%) on average, and more than doubled 3C-SiC's, which is polar."}], "members": [{"member": "−3% of normal strain", "HSE06": -0.032, "r2SCAN": -0.029, "TASK": -0.037}, {"member": "none", "HSE06": 0.016, "r2SCAN": 0.016, "TASK": 0.015}, {"member": "+3% of normal strain", "HSE06": 0.003, "r2SCAN": 0.002, "TASK": 0.002}], "agreement": {"margin": 0.01, "all methods": {"on_each_member's_sign": {"agree": 2, "disagree": 0, "too_close_to_tell": 1}, "on_each_pair's_order": {"agree": 3, "disagree": 0}}, "r2SCAN against HSE06": {"on_each_member's_sign": {"agree": 2, "disagree": 0, "too_close_to_tell": 1}, "on_each_pair's_order": {"agree": 3, "disagree": 0}, "mean_difference": 0.000667, "mean_absolute_difference_as_percent_of_the_mean_size": 7.8, "mean_absolute_difference_in_changes_between_members_as_percent_of_their_mean_size": 8.3}, "TASK against HSE06": {"on_each_member's_sign": {"agree": 2, "disagree": 0, "too_close_to_tell": 1}, "on_each_pair's_order": {"agree": 3, "disagree": 0}, "mean_difference": -0.00233, "mean_absolute_difference_as_percent_of_the_mean_size": 13.7, "mean_absolute_difference_in_changes_between_members_as_percent_of_their_mean_size": 8.3}}}]}